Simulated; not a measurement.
{"material": "amorphous SiO₂/largely crystalline HfO₂ with an oxide layer of 75% Sr and 25% Nd", "family": "dipole layers between amorphous silica and largely crystalline hafnia", "design": {"dopant": "Nd", "codopant": "Sr", "share": 75}, "added_cations_1e14_per_cm2": {"Nd": 1.81, "Sr": 5.44}, "method": "Learned potentials made this structure. NEP89 quenched the two films, and PET-MAD relaxed them, and then, with every mass set to 25 u, melted the middle of the stack at 5000 K, held it at 3200 K for 4.5 ps, cooled it to 1400 K in 9 ps and then to 100 K, and relaxed it. r²SCAN in our DFT code at 500 eV (PAW, Γ point, dipole correction) then relaxed it for up to 12 steps, towards 0.12 eV/Å. Atoms tagged 0 stayed where the potentials put them, and those tagged 2 moved as one body. The undoped stacks' and crystalline oxides' values were calculated beforehand in our DFT code, with the same PAW files. A threshold shift is the vacuum step of a blank, which is the same stack with a layer of HfO₂, less this stack's. The learned potential is poor for open 4f shells, so it melted La in place of Nd, and only the DFT relaxation tells the two apart. There Nd is trivalent, with its 4f electrons held in the core, so their levels are left out of the gap.", "check_against_measurements": "This method missed its check: for six elements, differences between mean shifts were 0.32 V off, where 0.25 was allowed and predicting no change gives 0.44. That supports a large change's direction, and not its size. The other quantities are unchecked. No measured shift was compared for Nd. Measured with Sr alone, in other stacks: the most negative of five caps of unknown dose (Kirsch et al., Applied Physics Letters, 2008), whose shifts were 0.25 to 0.6 V in size (Sivasubramani et al., VLSI Symposium 2007).", "limits": "There is no silicon channel, gate metal or fixed charge, and the layer was put at the interface by hand. The potentials have no explicit long-range electrostatics. PET-MAD's energies favour large dipoles more than r²SCAN's do, so it probably exaggerates differences between layers. The slab's free faces can set its gap. The melt's height is fixed by an assumed volume for each oxide, which the added thickness mostly repeats.", "note": "This is one small glass. Its step scatters from glass to glass by 0.6 to 1.2 V, depending on the layer, so only the mean of many is a prediction. A state's shares are as our DFT code divides it among the atoms, and another division would give other shares.", "caution": "Some of these results are doubtful; see the notes after them.", "zero_of_the_shifts": "The blank only adds HfO₂ to HfO₂, which should shift nothing, yet its vacuum step lies 0.26 ± 0.05 V from that of the stack with no layer, for an unknown cause. So the zero of these shifts is unsure by about that much, and those from the blank were mostly more negative than the measured ones.", "threshold_shift_of_all_cells_V": {"mean": -0.955, "standard_error": 0.083, "cells": 128, "mean_from_the_stack_with_no_layer": -0.69}, "r2SCAN": {"vacuum_step_hafnia_less_silica_eV": -0.27, "slab_gap_eV": 3.856, "highest_filled_state_shares": {"O": 0.94, "Si": 0.0, "Hf": 0.04, "Sr": 0.02, "Nd": 0.01}, "lowest_empty_state_shares": {"O": 0.66, "Si": 0.16, "Hf": 0.01, "Sr": 0.16, "Nd": 0.01}, "threshold_shift_V": -1.591, "largest_force_left_eV_per_angstrom": 0.063, "dopants": {"Nd": {"effective_coordination_number": 5.21, "oxygen_bond_angstrom": 2.351, "share_of_its_oxygens_on_Si": 0.11, "share_of_its_oxygens_on_Hf": 0.78}, "Sr": {"effective_coordination_number": 4.11, "oxygen_bond_angstrom": 2.462, "share_of_its_oxygens_on_Si": 0.48, "share_of_its_oxygens_on_Hf": 0.48}}, "Si_O_Si_bridges": 45, "oxygens_on_one_Si": 6, "O_O_bonds": 0}, "structure_from_the_learned_potentials": {"cell_angstrom": [10.5, 10.5, 29.0], "elements": "O O O O Si O Si O O O O O Si O O Si Si Si O Si Si O O O Si O Si O O Si O O O Si O O O O O Si Si O O Si O O O O O Si Si O O O O O O Si Si O Si O O O Si Si O O Si O O Si O Hf Hf O O O O O O O O O O O O Hf O O Hf Hf O O O Hf Hf O O Hf O Hf Hf O Hf Hf Hf Hf O O Hf O Hf O O O O O O O O O O Hf O O O O Hf Hf Hf Hf O O O O Hf O Hf O O Hf O O Sr O Sr O O O Nd Sr O O O O Sr Sr Sr Nd O", "tags": "01001111001000010100011011110001001000001110110010001011111100011010110121211222221112211222122211121112112111222212111121112122211212222221211111111111111111111", "positions_angstrom": [[7.958, 3.794, 7.531], [5.943, 8.541, 10.016], [5.118, 6.359, 5.231], [9.864, 5.05, 5.98], [2.881, 9.714, 9.425], [0.81, 2.823, 9.669], [3.24, 4.419, 10.838], [8.5, 0.772, 12.501], [9.252, 0.925, 7.682], [0.346, 1.408, 5.549], [4.744, 4.25, 11.452], [6.62, 9.999, 7.545], [1.799, 3.466, 8.493], [5.679, 4.941, 7.32], [5.818, 0.955, 5.372], [0.004, 7.781, 12.954], [1.825, 1.175, 6.227], [5.551, 8.499, 11.622], [1.164, 7.209, 6.438], [4.845, 2.131, 5.922], [5.746, 4.946, 5.687], [6.449, 3.817, 9.58], [6.545, 2.415, 11.728], [1.703, 10.051, 6.232], [0.901, 1.315, 10.352], [5.336, 9.887, 12.373], [7.873, 6.603, 11.674], [7.191, 5.127, 11.856], [5.318, 7.782, 7.56], [0.31, 5.913, 7.012], [3.46, 8.271, 5.886], [2.286, 3.605, 11.802], [8.858, 8.914, 8.711], [5.643, 9.071, 8.494], [2.777, 8.796, 10.739], [2.117, 8.838, 8.311], [7.311, 4.863, 5.222], [4.976, 3.59, 5.17], [1.847, 2.175, 7.515], [2.095, 8.552, 6.712], [9.486, 7.494, 9.346], [6.941, 0.725, 16.044], [7.844, 0.716, 9.953], [9.296, 1.217, 6.053], [10.22, 9.286, 12.391], [3.168, 3.854, 9.279], [4.357, 10.012, 8.812], [9.771, 6.56, 8.037], [8.185, 6.773, 10.11], [6.4, 3.652, 8.004], [5.002, 7.804, 5.96], [8.697, 2.614, 5.476], [0.177, 7.36, 10.372], [8.28, 0.032, 5.503], [10.387, 0.22, 9.788], [1.608, 7.332, 12.657], [2.721, 5.97, 10.699], [8.989, 0.024, 8.992], [8.017, 1.741, 11.247], [10.391, 7.826, 14.541], [6.719, 10.214, 5.907], [3.318, 1.574, 5.649], [5.481, 2.404, 7.432], [8.996, 2.954, 11.054], [10.061, 0.354, 12.838], [8.514, 4.124, 6.034], [2.387, 0.689, 9.984], [6.064, 8.851, 5.283], [6.308, 3.95, 11.16], [4.344, 7.434, 12.06], [1.253, 4.799, 7.744], [2.79, 7.377, 11.51], [6.349, 2.409, 22.006], [8.921, 9.392, 19.641], [7.814, 2.407, 23.398], [6.913, 7.77, 12.288], [10.205, 0.742, 20.221], [1.096, 5.91, 22.009], [1.097, 9.414, 22.006], [1.099, 2.413, 22.016], [9.072, 9.423, 21.808], [3.86, 7.663, 23.765], [4.62, 1.925, 17.798], [10.095, 2.399, 18.097], [10.248, 7.605, 20.154], [6.666, 4.155, 23.828], [3.824, 9.424, 21.809], [1.001, 0.833, 18.637], [2.645, 7.886, 19.612], [3.859, 4.161, 23.775], [5.236, 7.658, 22.299], [7.819, 5.906, 23.397], [4.89, 6.293, 17.909], [1.422, 7.662, 23.818], [9.075, 2.41, 21.816], [5.23, 0.66, 22.298], [3.899, 6.073, 19.639], [7.745, 7.703, 19.725], [7.741, 0.608, 19.747], [10.48, 0.662, 22.3], [5.127, 0.662, 20.155], [6.513, 7.727, 17.878], [4.015, 9.38, 19.71], [6.672, 7.657, 23.824], [1.057, 7.553, 18.441], [3.192, 2.368, 16.217], [7.819, 9.411, 23.395], [3.873, 2.237, 19.678], [2.236, 5.601, 18.596], [1.765, 0.946, 16.837], [2.569, 5.91, 23.395], [6.346, 9.409, 22.009], [2.567, 2.411, 23.403], [9.106, 4.161, 23.772], [10.225, 5.952, 17.988], [1.415, 0.66, 23.827], [0.69, 1.228, 11.975], [3.353, 1.279, 14.63], [2.076, 2.752, 19.021], [10.263, 4.187, 20.094], [9.106, 0.659, 23.773], [5.121, 9.393, 18.031], [4.642, 4.14, 19.972], [8.768, 5.911, 19.624], [6.663, 0.66, 23.824], [1.919, 7.847, 16.735], [3.857, 0.662, 23.771], [1.418, 4.164, 23.83], [10.484, 7.662, 22.296], [8.701, 2.47, 19.698], [6.488, 0.532, 18.003], [10.483, 4.159, 22.304], [6.774, 7.697, 15.928], [9.073, 5.912, 21.812], [9.111, 7.664, 23.765], [3.826, 5.907, 21.812], [2.568, 9.414, 23.393], [3.824, 2.414, 21.817], [5.231, 4.156, 22.303], [4.425, 3.922, 15.896], [6.348, 5.905, 22.013], [0.834, 4.159, 18.253], [1.643, 3.812, 16.417], [7.691, 4.205, 19.809], [3.914, 1.56, 12.405], [9.29, 6.622, 12.556], [8.851, 6.304, 15.746], [2.647, 0.369, 19.629], [10.246, 0.588, 14.398], [0.107, 9.461, 18.31], [8.882, 2.042, 15.945], [1.61, 9.701, 15.274], [5.103, 7.657, 20.205], [7.638, 6.019, 17.87], [7.495, 2.329, 17.99], [7.785, 9.424, 17.889], [0.066, 4.731, 11.189], [6.855, 9.531, 14.393], [3.121, 5.887, 16.095], [6.254, 4.177, 17.345], [8.055, 4.014, 15.73]]}, "structure_after_r2SCAN": {"cell_angstrom": [10.5, 10.5, 29.0], "elements": "O O O O Si O Si O O O O O Si O O Si Si Si O Si Si O O O Si O Si O O Si O O O Si O O O O O Si Si O O Si O O O O O Si Si O O O O O O Si Si O Si O O O Si Si O O Si O O Si O Hf Hf O O O O O O O O O O O O Hf O O Hf Hf O O O Hf Hf O O Hf O Hf Hf O Hf Hf Hf Hf O O Hf O Hf O O O O O O O O O O Hf O O O O Hf Hf Hf Hf O O O O Hf O Hf O O Hf O O Sr O Sr O O O Nd Sr O O O O Sr Sr Sr Nd O", "tags": "01001111001000010100011011110001001000001110110010001011111100011010110121211222221112211222122211121112112111222212111121112122211212222221211111111111111111111", "positions_angstrom": [[7.958, 3.794, 7.531], [5.991, 8.532, 9.988], [5.118, 6.359, 5.231], [9.864, 5.05, 5.98], [2.883, 9.726, 9.415], [0.82, 2.827, 9.658], [3.291, 4.471, 10.795], [8.615, 0.772, 12.515], [9.252, 0.925, 7.682], [0.346, 1.408, 5.549], [4.779, 4.193, 11.43], [6.62, 9.999, 7.545], [1.799, 3.466, 8.493], [5.679, 4.941, 7.32], [5.818, 0.955, 5.372], [0.1, 7.779, 12.824], [1.825, 1.175, 6.227], [5.66, 8.517, 11.606], [1.164, 7.209, 6.438], [4.845, 2.131, 5.922], [5.746, 4.946, 5.687], [6.464, 3.787, 9.575], [6.615, 2.395, 11.728], [1.703, 10.051, 6.232], [0.933, 1.318, 10.32], [5.503, 9.922, 12.309], [7.929, 6.577, 11.67], [7.226, 5.112, 11.85], [5.318, 7.782, 7.56], [0.31, 5.913, 7.012], [3.46, 8.271, 5.886], [2.271, 3.786, 11.781], [8.858, 8.914, 8.711], [5.643, 9.071, 8.494], [2.823, 8.839, 10.745], [2.117, 8.838, 8.311], [7.311, 4.863, 5.222], [4.976, 3.59, 5.17], [1.847, 2.175, 7.515], [2.095, 8.552, 6.712], [9.484, 7.491, 9.343], [7.426, 0.637, 15.992], [7.888, 0.692, 9.979], [9.296, 1.217, 6.053], [10.302, 9.287, 12.269], [3.182, 3.839, 9.259], [4.357, 10.012, 8.812], [9.771, 6.56, 8.037], [8.206, 6.742, 10.097], [6.4, 3.652, 8.004], [5.002, 7.804, 5.96], [8.697, 2.614, 5.476], [0.182, 7.38, 10.365], [8.28, 0.032, 5.503], [10.441, 0.213, 9.737], [1.685, 7.274, 12.539], [2.944, 6.056, 10.55], [9.015, 0.017, 8.997], [8.086, 1.719, 11.27], [10.543, 7.866, 14.408], [6.719, 10.214, 5.907], [3.318, 1.574, 5.649], [5.481, 2.404, 7.432], [9.033, 2.944, 11.021], [10.178, 0.325, 12.805], [8.514, 4.124, 6.034], [2.417, 0.716, 9.931], [6.064, 8.851, 5.283], [6.357, 3.925, 11.162], [4.429, 7.493, 12.072], [1.253, 4.799, 7.744], [2.906, 7.395, 11.462], [7.011, 2.279, 21.827], [9.557, 9.265, 19.473], [8.476, 2.276, 23.219], [6.994, 7.761, 12.264], [10.848, 0.606, 20.043], [1.758, 5.779, 21.83], [1.758, 9.284, 21.826], [1.761, 2.282, 21.836], [9.734, 9.292, 21.629], [4.522, 7.533, 23.586], [5.223, 1.814, 17.662], [10.677, 2.255, 17.881], [10.897, 7.475, 19.964], [7.328, 4.025, 23.649], [4.485, 9.293, 21.63], [1.616, 0.72, 18.451], [3.249, 7.773, 19.359], [4.52, 4.031, 23.596], [5.898, 7.527, 22.12], [8.481, 5.776, 23.218], [5.442, 6.133, 17.751], [2.083, 7.532, 23.639], [9.736, 2.28, 21.637], [5.892, 0.529, 22.119], [4.467, 5.942, 19.466], [8.383, 7.577, 19.623], [8.385, 0.482, 19.643], [11.142, 0.532, 22.121], [5.757, 0.54, 19.959], [7.049, 7.597, 17.845], [4.582, 9.261, 19.551], [7.334, 7.527, 23.645], [1.635, 7.383, 18.231], [3.778, 2.26, 16.079], [8.481, 9.281, 23.216], [4.454, 2.118, 19.511], [2.794, 5.472, 18.439], [2.404, 0.768, 16.667], [3.23, 5.779, 23.216], [7.008, 9.278, 21.83], [3.229, 2.28, 23.224], [9.768, 4.031, 23.593], [10.775, 5.802, 17.798], [2.077, 0.529, 23.648], [0.75, 1.247, 11.931], [3.881, 1.248, 14.451], [2.68, 2.634, 18.792], [10.899, 4.037, 19.903], [9.768, 0.529, 23.594], [5.669, 9.288, 17.872], [5.242, 4.017, 19.763], [9.379, 5.775, 19.478], [7.325, 0.529, 23.645], [2.398, 7.625, 16.463], [4.519, 0.532, 23.592], [2.08, 4.033, 23.65], [11.146, 7.532, 22.117], [9.332, 2.356, 19.557], [7.051, 0.419, 17.98], [11.144, 4.029, 22.125], [7.197, 7.581, 15.872], [9.735, 5.782, 21.633], [9.773, 7.533, 23.586], [4.488, 5.777, 21.633], [3.23, 9.284, 23.214], [4.486, 2.284, 21.638], [5.893, 4.026, 22.124], [5.035, 3.794, 15.782], [7.009, 5.775, 21.834], [1.413, 4.031, 18.029], [2.249, 3.698, 16.218], [8.322, 4.079, 19.737], [4.148, 1.506, 12.243], [9.356, 6.608, 12.518], [9.243, 6.202, 15.636], [3.247, 0.271, 19.484], [10.477, 0.519, 14.347], [0.722, 9.333, 18.09], [9.281, 1.946, 15.894], [1.825, 9.533, 15.201], [5.722, 7.53, 19.992], [8.158, 5.884, 17.787], [8.048, 2.227, 17.922], [8.336, 9.293, 17.797], [0.082, 4.699, 11.217], [7.004, 9.473, 14.445], [3.778, 5.767, 15.886], [6.782, 4.045, 17.267], [8.465, 3.925, 15.613]]}, "notes_on_the_results": {"known_limit": "Where our DFT code holds a lanthanide's 4f shell in the core, it uses pslibrary's PAW files with an added f projector. That projector was set by agreement with VASP, so a repeat in VASP isn't wholly independent. "}, "run_times": ["melt and quench of 2 cells with the learned potential PET-MAD, 64 runs (161 atoms): 1,930 to 5,712 s each on 4 vCPUs (AMD EPYC, Intel Xeon).", "r²SCAN relaxation in our DFT code, 128 runs (161 atoms): 146 to 1,354 s each on 16 vCPUs (AMD EPYC, Intel Xeon).", "HSE06 single point in our DFT code, 4 runs (161 atoms): 535 to 1,103 s each on 16 vCPUs (AMD EPYC, Intel Xeon)."]}